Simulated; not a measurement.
{"formula": "SrMg2Cu2", "space_group": "C2/m", "property": "relaxed structure and formation energy", "method": {"name": "r²SCAN", "program": "dft", "known_error": "On alloys and other crystals with few anions or none in our tests, it missed measured formation enthalpies by 0.05 eV per atom and volumes by 1.5% on average. Its competing phases and elements may have used any of our builds. Put on one zero, their energies agreed within 0.13 meV per atom in nine of ten, but about one magnetic run in fifty ended in another state."}, "notes": ["A learned potential took the relaxation's first steps, and DFT finished it. No distortion of lower symmetry was looked for, except any that an order of spins or orbitals brings, so the crystal may be unstable against one.", "The hull is built from a list of measured and predicted phases of these elements, in the same method. Most of those were relaxed by a learned potential and then loosely by DFT, which in a few left the potential's cell as it was.", "In our tests the cohesive energies of 22 transition metals missed by 0.4 eV per atom on average, and a compound carries its elements' errors in proportion.", "The states at the Fermi level are averaged over about 0.1 eV.", "The formation energy is relative to fcc Sr (ferromagnetic in r²SCAN, unlike the real metal; the moments lower that metal by about 8 meV per Sr atom), hcp Mg and fcc Cu.", "Our list of phases has no other structure of this formula, so none was compared."], "values": {"formation_energy_eV_per_atom": -0.065, "energy_above_hull_meV_per_atom": 48, "cohesive_energy_eV_per_atom": 2.67, "band_gap_eV": 0.0, "states_at_fermi_level_per_eV_per_atom": 0.47, "unenhanced_sommerfeld_coefficient_mJ_per_K2_per_mol_of_atoms": 1.1, "density_g_per_cm3": 3.8, "volume_Å3_per_atom": 22.99, "magnetic_order": "none", "dimensions_of_bonding": 3, "is_polar": false, "nearest_neighbours_Å": {"Cu–Cu": 2.47, "Mg–Cu": 2.69, "Sr–Cu": 3.1}, "neighbours": {"Sr": "6 Cu (2 at 3.10 and 4 at 3.23 Å) and 10 Mg (4 at 3.73, 4 at 3.75 and 2 at 3.81 Å)", "Mg": "4 Cu (1 at 2.69, 2 at 2.72 and 1 at 2.74 Å), 3 Mg (2 at 3.12 and 1 at 3.37 Å) and 5 Sr (2 at 3.73, 2 at 3.75 and 1 at 3.81 Å)", "Cu": "2 Cu at 2.47 Å, 4 Mg (1 at 2.69, 2 at 2.72 and 1 at 2.74 Å) and 3 Sr (1 at 3.10 and 2 at 3.23 Å)"}, "lowest_mixture_of_other_formulas": [{"formula": "MgCu2", "space_group": "Fd-3m", "share_of_atoms": 0.48, "formation_energy_eV_per_atom": -0.126, "structure_is_from": "the Materials Project"}, {"formula": "SrMg2", "space_group": "P6_3/mmc", "share_of_atoms": 0.36, "formation_energy_eV_per_atom": -0.111, "structure_is_from": "the Materials Project"}, {"formula": "SrCu", "space_group": "P6_3/mmc", "share_of_atoms": 0.16, "formation_energy_eV_per_atom": -0.076, "structure_is_from": "the Materials Project"}], "energy_above_that_mixture_meV_per_atom": 48}, "structure": {"cell": {"a": 10.873, "b": 4.187, "c": 5.209, "beta": 104.12}, "sites": [["Sr", "2a", 0, 0, 0], ["Mg", "4i", 0.3404, 0, 0.4206], ["Cu", "4i", 0.2672, 0, 0.8883]], "relaxed_in": "r²SCAN", "before_relaxation": {"source": "a calculated one from the Alexandria database", "space_group": "C2/m", "cell": {"a": 10.973, "b": 4.116, "c": 5.328, "beta": 104.97}, "sites": [["Sr", "2a", 0, 0, 0], ["Mg", "4i", 0.3435, 0, 0.4231], ["Cu", "4i", 0.2692, 0, 0.8854]]}}, "notes_on_the_results": {"notes": ["The relaxed crystal is itself among the listed phases, one from Alexandria.", "No lower state came from starting with parallel spins."]}, "run_times": {"relaxation_and_ground_state": ["The learned potential PET-MAD, first guess at the structure, which DFT may not use (5 atoms): 11 s on 4 vCPUs (AMD EPYC).", "r²SCAN single point, 5 runs (5 atoms): from 8 s (315 k-points, light settings) to 17 s (768 k-points) on 4 vCPUs (AMD EPYC), summing to 65 s.", "r²SCAN relaxation, 2 runs (5 atoms, 5 steps): 7 s (336 k-points) and 11 s (768 k-points) on 16 vCPUs (AMD EPYC).", "r²SCAN single point with band energies (5 atoms, 420 k-points, bands at 516 k-points): 8 s on 16 vCPUs (AMD EPYC).", "Together these used 12 vCPU-minutes."]}}